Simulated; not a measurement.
{"formula": "Sr2FeTeO6", "space_group": "P-1", "property": "phonon spectrum", "method": {"name": "harmonic phonons by finite displacements in r²SCAN+U", "program": "Our DFT code for the forces and phonopy 4.13 for the interpolation, with our own scripts for the force constants and sums", "known_error": "In our tests of r²SCAN, 11 of 136 crystals with a measured structure had an imaginary mode, and in 7 crystals whose lowest mode was at 20i to 73i cm⁻¹, VASP's lay within 9 cm⁻¹ of it."}, "notes": ["The force constants are from frozen waves at 8 distinct wavevectors, on a superlattice that is at least 11 Å across.", "The LO–TO splitting is from Born charges and ε∞ found by perturbation theory in our DFT code with PBEsol+U, on the crystal as relaxed in PBEsol+U, with a U of 3.5 eV on Fe, so the longitudinal modes and the highest frequency are less sure than the rest.", "The optical frequencies at Γ are without the shift of the longitudinal modes.", "The zone's boundary is listed only where a wave doubles the cell.", "The dispersion's lines are in the reciprocal axes of the conventional cell, and run from Γ up to the wave that doubles the primitive cell. A point with * is interpolated, which is least sure for the lowest branches, and can make a real mode imaginary. At ζ = 0 the longitudinal modes have their shift for that direction.", "A negative frequency is an imaginary one.", "Wavevectors q are in the reciprocal axes of the conventional cell.", "The values leave out spin–orbit coupling.", "The remaining notes are on the crystal's structure and ground state.", "In our tests on oxides, the gap in r²SCAN with a U missed measured ones by 0.5 eV on average, and was about as often too wide as too narrow.", "r²SCAN+U can choose the wrong magnetic order, or give one to a crystal that really has none.", "With a U, an order of the d orbitals can distort a crystal far more than it really does."], "caution": "Some of these results are doubtful; see the notes after them.", "structure": {"cell": {"a": 5.616, "b": 5.631, "c": 5.638, "alpha": 91.07, "beta": 119.08, "gamma": 119.17}, "sites": [["Sr", "2i", 0.4926, 0.2453, 0.7454], ["Fe", "1a", 0, 0, 0], ["Te", "1g", 0, 0.5, 0.5], ["O", "2i", 0.0039, 0.2304, 0.2858], ["O", "2i", 0.0746, 0.3272, 0.7965], ["O", "2i", 0.47, 0.7722, 0.6949]], "relaxed_in": "r²SCAN+U (U = 2.5 eV on Fe)", "starting_structure": "a calculated one from the Alexandria database"}, "values": {"has_imaginary_modes": true, "most_imaginary_frequency_cm-1": -44, "most_imaginary_at": "q = (0, 1/2, 1/2)", "highest_frequency_cm-1": 742, "optical_frequencies_at_gamma_cm-1": [64, 78, 128, 135, 137, 143, 153, 164, 201, 211, 214, 241, 256, 278, 317, 361, 368, 384, 395, 408, 428, 566, 579, 637, 644, 654, 717], "highest_longitudinal_frequency_at_gamma_cm-1": 734, "frequencies_at_zone_boundary_cm-1": {"q = (0, 1/2, 1/2)": [-44, 83, 107, 111, 122, 129, 141, 145, 145, 171, 173, 194, 211, 244, 248, 277, 306, 314, 360, 386, 396, 417, 442, 459, 568, 638, 647, 657, 687, 723], "q = (1/2, 0, 1/2)": [64, 75, 80, 115, 119, 131, 145, 156, 174, 178, 188, 204, 213, 228, 245, 279, 284, 312, 374, 383, 387, 410, 438, 439, 605, 617, 620, 626, 710, 740], "q = (0, 0, 1/2)": [68, 70, 82, 103, 112, 120, 134, 150, 162, 165, 195, 201, 219, 234, 241, 246, 284, 332, 365, 376, 381, 393, 460, 463, 605, 610, 611, 628, 714, 741], "q = (1/2, 1/2, 0)": [70, 84, 91, 98, 118, 119, 150, 156, 170, 172, 194, 209, 221, 230, 244, 282, 285, 299, 370, 385, 395, 414, 430, 445, 607, 613, 620, 627, 710, 740], "q = (0, 1/2, 0)": [74, 77, 94, 101, 114, 119, 126, 138, 169, 169, 199, 199, 221, 234, 236, 250, 292, 319, 361, 382, 382, 405, 448, 471, 605, 607, 613, 627, 713, 742], "q = (1/2, 0, 0)": [74, 92, 99, 105, 116, 121, 137, 140, 149, 171, 193, 215, 215, 225, 244, 273, 299, 320, 366, 385, 396, 403, 441, 461, 571, 645, 647, 652, 688, 722], "q = (1/2, 1/2, 1/2)": [92, 95, 96, 100, 101, 113, 142, 143, 162, 185, 209, 213, 213, 230, 237, 276, 299, 323, 368, 372, 396, 398, 447, 476, 582, 643, 646, 649, 696, 724]}, "dispersion_cm-1": {"(ζ, 0, 0)": {"ζ = 0": [0, 0, 0, 64, 78, 128, 137, 143, 151, 153, 173, 201, 213, 235, 256, 262, 279, 318, 367, 373, 395, 408, 428, 443, 566, 579, 644, 647, 711, 717], "ζ = 1/4*": [57, 61, 87, 103, 120, 121, 129, 146, 148, 160, 163, 211, 219, 228, 245, 266, 286, 318, 369, 372, 401, 408, 432, 452, 570, 609, 644, 647, 697, 728], "ζ = 1/2": [74, 92, 99, 105, 116, 121, 137, 140, 149, 171, 193, 215, 215, 225, 244, 273, 299, 320, 366, 385, 396, 403, 441, 461, 571, 645, 647, 652, 688, 722]}, "(0, ζ, 0)": {"ζ = 0": [0, 0, 0, 64, 78, 128, 135, 137, 151, 153, 173, 201, 211, 226, 253, 275, 283, 317, 361, 370, 395, 408, 428, 461, 566, 579, 637, 646, 717, 722], "ζ = 1/4*": [45, 55, 98, 100, 105, 122, 127, 137, 144, 151, 163, 205, 224, 234, 248, 266, 284, 319, 359, 372, 391, 412, 435, 466, 580, 590, 630, 640, 713, 734], "ζ = 1/2": [74, 77, 94, 101, 114, 119, 126, 138, 169, 169, 199, 199, 221, 234, 236, 250, 292, 319, 361, 382, 382, 405, 448, 471, 605, 607, 613, 627, 713, 742]}, "(0, 0, ζ)": {"ζ = 0": [0, 0, 0, 64, 78, 128, 135, 137, 148, 153, 175, 201, 213, 217, 254, 273, 285, 317, 361, 376, 395, 408, 428, 457, 566, 579, 637, 649, 717, 722], "ζ = 1/4*": [43, 53, 94, 96, 110, 123, 130, 142, 145, 147, 155, 206, 217, 230, 251, 268, 285, 323, 357, 374, 392, 403, 442, 462, 580, 590, 630, 643, 713, 733], "ζ = 1/2": [68, 70, 82, 103, 112, 120, 134, 150, 162, 165, 195, 201, 219, 234, 241, 246, 284, 332, 365, 376, 381, 393, 460, 463, 605, 610, 611, 628, 714, 741]}}, "density_of_states": {"bin_width_cm-1": 40, "percent_of_modes": [0, 4, 13, 11, 8, 10, 6, 6, 1, 10, 4, 5, 0, 0, 4, 6, 4, 3, 3], "percent_imaginary": 0.1}, "mean_frequency_cm-1": null, "zero_point_energy_meV_per_atom": null, "vibrational_entropy_J_per_K_mol_atoms": null, "isochoric_heat_capacity_J_per_K_mol_atoms": null}, "measured": ["Measured on Sr2FeTeO6 (C2/m): highest zone-centre phonon 745 cm⁻¹ (powder, Raman)."], "ground_state": {"method": "r²SCAN+U", "program": "our DFT code", "energy_above_hull_meV_per_atom": 18, "magnetic_order": "antiferromagnetic"}, "notes_on_the_results": {"notes": ["There are imaginary modes at 1 of the 8 wavevectors that were calculated. The lowest calculated mode is 44i cm⁻¹ at q = (0, 1/2, 1/2). It has 60% of its kinetic energy on O and 40% on Sr. O moves furthest. So the crystal would distort at 0 K, unless zero-point motion prevents it. Heat can make such a structure stable, which harmonic phonons can't show.", "The sums over the modes don't count as values, since they need every mode to be real. With every imaginary mode, which is 0.1% of all, taken as a real one of the same size, the sums over the zone give a mean frequency of 317 cm⁻¹, a zero-point energy of 58.9 meV per atom, and at 298 K an entropy of 22.8 and a heat capacity of 20.0 J/(K·mol of atoms). The lowest gap in the spectrum runs from 332 to 357 cm⁻¹.", "The forces are those of its calculated antiferromagnetic order at 0 K.", "Its d or f orbitals are ordered, and how its modes split depends on which of their states the search found.", "The remaining notes are on the crystal's structure and ground state.", "The crystal's relaxation began in space group C2/m with 10 atoms in the primitive cell, and didn't keep that symmetry."]}, "run_times": {"this_property": ["Our DFT code, r²SCAN+U single point, 151 runs (spin-polarised): from 13 s (20 atoms, 96 k-points) to 89 s (40 atoms, 48 k-points) on 16 vCPUs (AMD EPYC), summing to 2.1 h.", "Our DFT code, PBEsol+U single point, 4 runs (20 atoms, spin-polarised): from 10 s (24 k-points, light settings) to 21 s (36 k-points) on 4 vCPUs (AMD EPYC), summing to 58 s.", "Our DFT code, PBEsol+U single point (20 atoms, 150 k-points, spin-polarised): 20 s on 16 vCPUs (AMD EPYC).", "Our DFT code, PBEsol+U search for the lowest filling of the orbitals, 2 runs (20 atoms, 12 k-points, spin-polarised, light settings): 9 to 16 s each on 4 vCPUs (AMD EPYC).", "Our DFT code, PBEsol+U relaxation (20 atoms, 36 k-points, spin-polarised, 7 steps): 19 s on 16 vCPUs (AMD EPYC).", "Our DFT code, PBEsol+U single point with band energies, 3 runs (20 atoms, 150 k-points, spin-polarised): from 17 s (bands at 29 k-points) to 35 s (bands at 15 k-points) on 16 vCPUs (AMD EPYC), summing to 86 s.", "Our DFT code, PBEsol+U DFPT permittivity and Born charges with their ground state (20 atoms, 96 k-points, further k-points of its own for the field's response, spin-polarised): 5.0 min on 16 vCPUs (AMD EPYC).", "phonopy, phonon spectrum and thermal properties from given force constants (10 atoms): 5 s on 4 vCPUs (Intel Xeon).", "phonopy, phonon density of states from given force constants (10 atoms): 3 s on 4 vCPUs (Intel Xeon).", "phonopy, phonon dispersion from given force constants (10 atoms): 1 s on 4 vCPUs (Intel Xeon).", "Together these used 35 vCPU-hours."]}}